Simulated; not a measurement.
{"series": "Defects on P's site in GaP, at a charge of −1, as scatterers of heat", "what_changes": "the guest", "about": "These values are gathered from the members' own records, and the series may have further members that aren't given here. A pair of members is compared in the methods that have both. The methods disagree on it if two put it in opposite orders, each by more than any stated margin, and it's otherwise too close to tell if one is within that margin. Signs are counted likewise. A percentage is null where the mean size is within the margin. Agreement between methods doesn't show that they're right.", "quantities": [{"quantity": "the thermal resistivity that 1e20 defects per cm³ add at 300 K, in m K/kW", "methods_and_checks": ["Each value is from VASP's force constants in that method, our T-matrix for one defect, and phono3py's Boltzmann equation, with our own sum over the three lowest branches. HSE06 and PBEsol take part of their force constants from r²SCAN, so the three aren't independent. Scattering by free carriers is left out, and for dopants that give them the measured added resistivity is typically four times r²SCAN's. For other impurities r²SCAN's is typically off by a factor of 1.6, either way. Both missed our pass mark of 1.5. Defects nearly always lower the conductivity, so the tally of signs says little here."], "members": [{"member": "C", "r²SCAN": 2.98, "HSE06": 3.02, "PBEsol": 3.66}, {"member": "O", "note": "It's rough in every method, for a reason that its own record gives. In r²SCAN the guest has moved 0.8 Å off the site of the P that it replaces, so it isn't a plain substitution.", "r²SCAN": 27.6, "HSE06": 28.2, "PBEsol": 27.0}, {"member": "Si", "r²SCAN": 1.47, "HSE06": 1.51, "PBEsol": 2.1}, {"member": "Ge", "r²SCAN": 6.98, "HSE06": 6.71, "PBEsol": 8.03}, {"member": "Sn", "r²SCAN": 16.0, "HSE06": 15.3, "PBEsol": 16.4}], "agreement": {"all methods": {"on_each_member's_sign": {"agree": 5, "disagree": 0}, "on_each_pair's_order": {"agree": 10, "disagree": 0}}, "HSE06 against r²SCAN": {"on_each_member's_sign": {"agree": 5, "disagree": 0}, "on_each_pair's_order": {"agree": 10, "disagree": 0}, "mean_difference": -0.058, "mean_absolute_difference_as_percent_of_the_mean_size": 3.0, "mean_absolute_difference_in_changes_between_members_as_percent_of_their_mean_size": 4.5}, "PBEsol against r²SCAN": {"on_each_member's_sign": {"agree": 5, "disagree": 0}, "on_each_pair's_order": {"agree": 10, "disagree": 0}, "mean_difference": 0.432, "mean_absolute_difference_as_percent_of_the_mean_size": 6.1, "mean_absolute_difference_in_changes_between_members_as_percent_of_their_mean_size": 5.5}}}, {"quantity": "the fall in the conductivity, as a mean over directions, at 300 K with 1e20 defects per cm³, in per cent", "methods_and_checks": ["Each value is from VASP's force constants in that method, our T-matrix for one defect, and phono3py's Boltzmann equation, with our own sum over the three lowest branches. HSE06 and PBEsol take part of their force constants from r²SCAN, so the three aren't independent. Scattering by free carriers is left out, and for dopants that give them the measured added resistivity is typically four times r²SCAN's. For other impurities r²SCAN's is typically off by a factor of 1.6, either way. Both missed our pass mark of 1.5. Defects nearly always lower the conductivity, so the tally of signs says little here."], "members": [{"member": "C", "r²SCAN": 23.4, "HSE06": 25.5, "PBEsol": 26.5}, {"member": "O", "note": "It's rough in every method, for a reason that its own record gives. In r²SCAN the guest has moved 0.8 Å off the site of the P that it replaces, so it isn't a plain substitution.", "r²SCAN": 73.9, "HSE06": 76.1, "PBEsol": 72.7}, {"member": "Si", "r²SCAN": 13.1, "HSE06": 14.6, "PBEsol": 17.1}, {"member": "Ge", "r²SCAN": 41.7, "HSE06": 43.1, "PBEsol": 44.1}, {"member": "Sn", "r²SCAN": 62.1, "HSE06": 63.3, "PBEsol": 61.8}], "agreement": {"margin": 1.0, "all methods": {"on_each_member's_sign": {"agree": 5, "disagree": 0}, "on_each_pair's_order": {"agree": 10, "disagree": 0}}, "HSE06 against r²SCAN": {"on_each_member's_sign": {"agree": 5, "disagree": 0}, "on_each_pair's_order": {"agree": 10, "disagree": 0}, "mean_difference": 1.68, "mean_absolute_difference_as_percent_of_the_mean_size": 3.9, "mean_absolute_difference_in_changes_between_members_as_percent_of_their_mean_size": 1.7}, "PBEsol against r²SCAN": {"on_each_member's_sign": {"agree": 5, "disagree": 0}, "on_each_pair's_order": {"agree": 10, "disagree": 0}, "mean_difference": 1.6, "mean_absolute_difference_as_percent_of_the_mean_size": 5.1, "mean_absolute_difference_in_changes_between_members_as_percent_of_their_mean_size": 8.6}}}, {"quantity": "the guest's mean stiffness against being moved alone, as a change in per cent from that of the atom that it replaces", "methods_and_checks": ["Each value is from VASP's force constants in that method, our T-matrix for one defect, and phono3py's Boltzmann equation, with our own sum over the three lowest branches. HSE06 and PBEsol take part of their force constants from r²SCAN, so the three aren't independent. Scattering by free carriers is left out, and for dopants that give them the measured added resistivity is typically four times r²SCAN's. For other impurities r²SCAN's is typically off by a factor of 1.6, either way. Both missed our pass mark of 1.5."], "members": [{"member": "C", "r²SCAN": 20.0, "HSE06": 20.0, "PBEsol": 22.0}, {"member": "O", "note": "It's rough in every method, for a reason that its own record gives. In r²SCAN the guest has moved 0.8 Å off the site of the P that it replaces, so it isn't a plain substitution.", "r²SCAN": -26.0, "HSE06": -25.0, "PBEsol": -30.0}, {"member": "Si", "r²SCAN": 11.0, "HSE06": 8.0, "PBEsol": 9.0}, {"member": "Ge", "r²SCAN": 6.0, "HSE06": 5.0, "PBEsol": 4.0}, {"member": "Sn", "r²SCAN": 5.0, "HSE06": 3.0, "PBEsol": 3.0}], "agreement": {"margin": 2.0, "all methods": {"on_each_member's_sign": {"agree": 5, "disagree": 0}, "on_each_pair's_order": {"agree": 9, "disagree": 0, "too_close_to_tell": 1}}, "HSE06 against r²SCAN": {"on_each_member's_sign": {"agree": 5, "disagree": 0}, "on_each_pair's_order": {"agree": 9, "disagree": 0, "too_close_to_tell": 1}, "mean_difference": -1.0, "mean_absolute_difference_as_percent_of_the_mean_size": 10.3, "mean_absolute_difference_in_changes_between_members_as_percent_of_their_mean_size": 10.2}, "PBEsol against r²SCAN": {"on_each_member's_sign": {"agree": 5, "disagree": 0}, "on_each_pair's_order": {"agree": 9, "disagree": 0, "too_close_to_tell": 1}, "mean_difference": -1.6, "mean_absolute_difference_as_percent_of_the_mean_size": 17.6, "mean_absolute_difference_in_changes_between_members_as_percent_of_their_mean_size": 12.2}}}]}